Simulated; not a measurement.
{"formula": "BaLa2In2Se7", "space_group": "Pbam", "property": "relaxed structure and ground state", "method": {"name": "PBE", "program": "dft", "in_general": "The crystal is relaxed with density functional theory in a plane-wave PAW code, using PBE, a GGA functional, with spin. DFT starts from a learned potential's guess (PET-MAD or PET-OMat) where that lies near the starting structure, and from the starting structure too where the guess goes far. A few collinear magnetic orders are tried wherever a moment survives, and the relaxation keeps the starting symmetry unless such an order lowers it. All this is at 0 K, for perfectly ordered crystals, without zero-point energy, spin–orbit coupling, a Hubbard U or long-range dispersion forces."}, "values": {"volume_Å3_per_atom": 28.37, "density_g_per_cm3": 5.84, "formation_energy_eV_per_atom": -1.449, "band_gap_eV": 0.76, "least_direct_gap_eV": 0.76, "magnetic_order": "none"}, "structure": {"cell": {"a": 12.274, "b": 13.087, "c": 4.238}, "sites": [["Ba", "2a", 0, 0, 0], ["La", "4g", 0.1176, 0.3573, 0], ["In", "4h", 0.2134, 0.6216, 0.5], ["Se", "2d", 0, 0.5, 0.5], ["Se", "4g", 0.1401, 0.7183, 0], ["Se", "4h", 0.0799, 0.1951, 0.5], ["Se", "4h", 0.2119, 0.9348, 0.5]], "relaxed_in": "PBE", "starting_structure": "a calculated one from the Open Quantum Materials Database", "before_relaxation": {"space_group": "Pbam", "cell": {"a": 12.231, "b": 13.044, "c": 4.237}, "sites": [["Ba", "2a", 0, 0, 0], ["La", "4g", 0.117, 0.3579, 0], ["In", "4h", 0.215, 0.6214, 0.5], ["Se", "2d", 0, 0.5, 0.5], ["Se", "4g", 0.1415, 0.7184, 0], ["Se", "4h", 0.0779, 0.1959, 0.5], ["Se", "4h", 0.2113, 0.9338, 0.5]]}}, "notes_on_the_results": {"notes": ["Relaxed BaLa₂In₂Se₇: space group Pbam, 24 atoms in the primitive cell, 28.37 Å³ per atom, 5.84 g/cm³", "Neighbours: Ba has 10 Se (8 at 3.46 and 2 at 4.07 Å). La has 8 Se at 3.03 to 3.49 Å. In has 5 Se (4 at 2.61 to 2.71 and 1 at 3.06 Å). Se1 has 2 In at 3.06 Å and 4 La at 3.17 Å. Se2 has 2 In at 2.63 Å (108° apart), 2 La at 3.31 and 3.49 Å and 1 Ba at 4.07 Å. Se3 and Se4 have 1 In at 2.61 to 2.71 Å, 2 La at 3.03 to 3.15 Å and 2 Ba at 3.46 Å.", "Formation energy: −1.449 eV per atom, from bcc Ba (space group Im-3m), double hcp La (space group P6_3/mmc), tetragonal In (space group I4/mmm) and trigonal Se (space group P3_121).", "Magnetism: no moments survive from a start with parallel spins.", "Band gap (PBE): 0.76 eV, direct, at Γ."]}, "run_times": {"this_calculation": ["The learned potential PET-MAD, first guess at the structure, which DFT may not use (24 atoms): 11 s on 4 vCPUs (AMD EPYC).", "PBE single point, 3 runs (24 atoms): from 64 s (81 k-points) to 1.7 min (96 k-points) on 4 vCPUs (Intel Xeon), summing to 4.2 min.", "PBE relaxation (24 atoms, 32 k-points, 7 steps): 23 s on 16 vCPUs (AMD EPYC).", "PBE single point with band energies (24 atoms, 40 k-points, bands at 70 k-points): 32 s on 16 vCPUs (AMD EPYC).", "PBE single point with band energies (24 atoms, 40 k-points, bands at 4 k-points): 41 s on 4 vCPUs (Intel Xeon).", "Together these used 35 vCPU-minutes."]}}